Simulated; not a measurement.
{"formula": "Hf2Pt2Au", "space_group": "P4/mbm", "property": "orbital make-up of the electronic states", "method": {"name": "r²SCAN, with Löwdin's projections of the states", "program": "our DFT code", "known_error": "In our tests on 61 crystals, our DFT code and VASP agreed within 0.05 eV on a centre and 1 point on a share nine times in ten, but another choice of orbitals often changes a share by 10 to 60% of itself, and typically moves a centre by 0.1 eV, or by 0.3 for an early metal's d and 0.7 for a metal's p."}, "notes": ["Our DFT code projects the states on free atoms' orbitals, made orthogonal by Löwdin's method, and our own script averages over energy, so counts and shares are approximate.", "A shell's centre is the mean energy of the middle 80% of its filled states, over all its element's atoms, and its marks are the means around their 10% and 90% points. Its count includes its share of the bonds, so a formally empty shell has one too.", "Energies are from the Fermi level, and states are counted down to −12 eV, or −17 for Hf 5d. A shell may have gaps between its marks, so its centre is a mean and needn't be a level. Weight in a distant band can pull a mark far out, and the centre too.", "Densities of states are of both spins, and are converged to about 5%, except beside narrow peaks and in dips. Those at the Fermi level are averaged over about 0.1 eV, so beside a steep edge they take in its tail.", "The rest of the states lies in shells that aren't named, such as most elements' outer s, or in no orbital, as between the atoms. Most metals' empty p shells aren't projected on, so their neighbours' counts and shares take in part of that weight.", "These states are calculated without spin–orbit coupling, which would split Au 5d, Hf 5d and Pt 5d."], "values": {"filled_shells": {"Hf 5d": {"electrons_per_atom": 3.0, "centre_eV": -3.3, "lower_mark_eV": -6.2, "upper_mark_eV": -0.4}, "Pt 5d": {"electrons_per_atom": 8.9, "centre_eV": -4.25, "lower_mark_eV": -5.9, "upper_mark_eV": -2.5}, "Au 5d": {"electrons_per_atom": 9.6, "centre_eV": -4.7, "lower_mark_eV": -6.0, "upper_mark_eV": -3.0}}, "states_at_the_fermi_level_per_eV_per_atom": 0.54, "mean_states_per_eV_per_atom_in_ranges_from_the_fermi_level": {"−1.5 to 0 eV": 0.45, "−0.3 to 0 eV": 0.47, "0 to 0.3 eV": 0.66, "0 to 1.5 eV": 0.58}, "shares_at_the_fermi_level_percent": {"Hf 5d": 59, "Pt 5d": 13, "Au 5d": 5, "the rest": 23}, "states_at_the_fermi_level_per_eV_per_atom_of_its_element": {"Hf 5d": 0.81, "Pt 5d": 0.17, "Au 5d": 0.13}}, "structure": {"cell": {"a": 7.475, "c": 3.31}, "sites": [["Hf", "4g", 0.1681, 0.6681, 0], ["Pt", "4h", 0.3682, 0.8682, 0.5], ["Au", "2b", 0, 0, 0.5]], "relaxed_in": "r²SCAN", "starting_structure": "a calculated one from the Alexandria database"}, "ground_state": {"method": "r²SCAN", "program": "our DFT code", "energy_above_hull_meV_per_atom": 100, "magnetic_order": "none"}, "notes_on_the_results": {"notes": ["Within 1.5 eV of the Fermi level the density of states, per eV and atom and averaged over about 0.1 eV, is highest (0.83) at +1.45 eV. Within 1.5 eV of the Fermi level it is lowest (0.30) at −1.10 eV."]}, "run_times": {"this_property": ["Our DFT code, r²SCAN single point with density of states (10 atoms, 275 k-points, 1,620-point k-mesh for the density of states): 37 s on 16 vCPUs (Intel Xeon)."]}}